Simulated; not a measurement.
{"formula": "C13H17NO2Se", "space_group": "P-1", "property": "relaxed structure and formation energy", "method": {"name": "r²SCAN+rVV10", "program": "dft", "known_error": "On molecular and organic crystals with hydrogen in our tests, none with a Hubbard U, it put 14 formation energies 0.1 eV per atom below their measured enthalpies, and made volumes 5% too small, on average. Its competing phases and elements may have used any of our builds. Put on one zero, their energies agreed within 0.13 meV per atom in nine of ten, but about one magnetic run in fifty ended in another state."}, "notes": ["The hull is built from a list of measured and predicted phases of these elements, in the same method. Most of those were relaxed by a learned potential and then loosely by DFT, which in a few left the potential's cell as it was.", "The formation energy leaves out zero-point energy, which matters with so much hydrogen, and in our tests those of compounds rich in N–H bonds lay 0.06 to 0.19 eV per atom below their measured enthalpies.", "The cohesive energy is relative to free atoms, and not to free molecules.", "An organic compound can lie far above the hull and still keep, since its bonds change only over high barriers.", "The groups are judged by their atoms' distances, and leave out bonds to metals.", "A label such as C1 counts that element's sites, in the structure's order.", "The formation energy is relative to graphite, H₂ molecules, O₂ molecules, N₂ molecules and trigonal Se.", "Our list of phases has no other structure of this formula, so none was compared.", "In a crystal of molecules, the gap in r²SCAN+rVV10 was typically 35 to 45% narrower than by G₀W₀ in our tests."], "caution": "Some of these results are doubtful; see the notes after them.", "values": {"formation_energy_eV_per_atom": -0.176, "energy_above_hull_meV_per_atom": 154, "cohesive_energy_eV_per_atom": 4.68, "band_gap_eV": 2.18, "gap_is_direct": false, "least_direct_gap_eV": 2.22, "density_g_per_cm3": 1.54, "volume_Å3_per_atom": 9.45, "magnetic_order": "none", "covalent_groups_of_non_metals_per_formula_unit": {"C13H17NO2Se": 1}, "dimensions_of_bonding": 0, "is_polar": false, "nearest_neighbours_Å": {"H–N": 1.02, "C–H": 1.08, "C–O": 1.22, "C–N": 1.33, "C–C": 1.39, "C–Se": 1.83}, "neighbours": {"C1": "1 H at 1.10 Å and 3 C (1 at 1.52, 1 at 1.53 and 1 at 1.54 Å)", "C2": "1 H at 1.09 Å, 1 N at 1.45 Å and 2 C at 1.52 and 1.54 Å", "C3": "1 N at 1.33 Å, 1 C at 1.47 Å (N–C–C 117°) and 1 Se at 1.83 Å", "C4 and C5": "3 H at 1.09 to 1.10 Å and 1 C at 1.52 to 1.53 Å", "C6, C9, C10, C12 and C13": "1 H at 1.08 to 1.09 Å and 2 C at 1.39 to 1.40 Å (C–C–C 120 to 121°)", "C7": "2 O at 1.22 and 1.32 Å (123° apart) and 1 C at 1.52 Å", "C8": "3 C (2 at 1.40 and 1 at 1.47 Å)", "C11": "3 H (1 at 1.08 and 2 at 1.09 Å) and 1 O at 1.44 Å", "H1, H2, H3, H4, H6, H7, H8, H9, H10, H11, H12, H13, H14, H15, H16 and H17": "1 C at 1.08 to 1.10 Å", "H5": "1 N at 1.02 Å, facing 1 O at 1.89 Å (N–H···O 171°)", "O1": "1 C at 1.22 Å", "O2": "2 C at 1.32 and 1.44 Å (115° apart)", "N": "1 H at 1.02 Å and 2 C at 1.33 and 1.45 Å (C–N–C 123°)", "Se": "1 C at 1.83 Å"}, "lowest_mixture_of_other_formulas": [{"formula": "CH4", "space_group": "I-43m", "share_of_atoms": 0.353, "formation_energy_eV_per_atom": -0.258, "structure_is_from": "the Materials Project"}, {"formula": "C", "share_of_atoms": 0.312}, {"formula": "H2O", "space_group": "R-3", "share_of_atoms": 0.123, "formation_energy_eV_per_atom": -1.067, "structure_is_from": "the Materials Project"}, {"formula": "NH3·H2O", "space_group": "Pbca", "share_of_atoms": 0.123, "formation_energy_eV_per_atom": -0.675}, {"formula": "(NH4)2Se5", "space_group": "P2_1/c", "share_of_atoms": 0.088, "formation_energy_eV_per_atom": -0.278, "structure_is_by_analogy": true}], "energy_above_that_mixture_meV_per_atom": 154}, "structure": {"cell": {"a": 8.604, "b": 9.144, "c": 9.797, "alpha": 105.63, "beta": 107.25, "gamma": 108.01}, "sites": [["C", "2i", -0.0124, 0.2177, 0.2234], ["C", "2i", 0.0342, 0.0782, 0.258], ["C", "2i", 0.1053, 0.2278, 0.8477], ["C", "2i", 0.1311, 0.3895, 0.3436], ["C", "2i", 0.1957, 0.8051, 0.776], ["C", "2i", 0.2131, 0.5324, 0.0015], ["C", "2i", 0.2205, 0.101, 0.267], ["C", "2i", 0.2372, 0.3848, 0.9822], ["C", "2i", 0.3418, 0.6834, 0.1217], ["C", "2i", 0.3923, 0.3915, 0.0892], ["C", "2i", 0.4743, 0.792, 0.5744], ["C", "2i", 0.4791, 0.4572, 0.791], ["C", "2i", 0.4974, 0.6894, 0.2246], ["H", "2i", 0.0185, 0.7934, 0.8926], ["H", "2i", 0.0328, 0.0818, 0.3702], ["H", "2i", 0.0923, 0.4869, 0.3224], ["H", "2i", 0.0924, 0.5263, 0.9194], ["H", "2i", 0.1586, 0.0864, 0.9693], ["H", "2i", 0.1449, 0.3999, 0.461], ["H", "2i", 0.1923, 0.8008, 0.6625], ["H", "2i", 0.2275, 0.7037, 0.7954], ["H", "2i", 0.262, 0.4141, 0.34], ["H", "2i", 0.3039, 0.924, 0.8655], ["H", "2i", 0.3205, 0.7964, 0.1339], ["H", "2i", 0.3558, 0.4513, 0.7126], ["H", "2i", 0.3894, 0.7296, 0.4505], ["H", "2i", 0.4172, 0.2803, 0.0745], ["H", "2i", 0.3988, 0.1928, 0.6832], ["H", "2i", 0.4322, 0.7149, 0.6357], ["H", "2i", 0.472, 0.9131, 0.6232], ["O", "2i", 0.2513, 0.0537, 0.1533], ["O", "2i", 0.3468, 0.1834, 0.4109], ["N", "2i", 0.0946, 0.0848, 0.8624], ["Se", "2i", 0.0344, 0.7717, 0.3337]], "relaxed_in": "r²SCAN+rVV10", "before_relaxation": {"source": "a measured one from the Crystallography Open Database", "space_group": "P-1", "cell": {"a": 8.872, "b": 9.192, "c": 10.178, "alpha": 103.81, "beta": 110.46, "gamma": 105.35}, "sites": [["C", "2i", 0.0007, 0.2129, 0.229], ["C", "2i", 0.047, 0.071, 0.2594], ["C", "2i", 0.1065, 0.2252, 0.8448], ["C", "2i", 0.1445, 0.3745, 0.348], ["C", "2i", 0.1743, 0.8013, 0.7727], ["C", "2i", 0.2164, 0.5133, 0.0118], ["C", "2i", 0.2207, 0.0844, 0.2616], ["C", "2i", 0.2416, 0.37, 0.9794], ["C", "2i", 0.3422, 0.6497, 0.1351], ["C", "2i", 0.3941, 0.3629, 0.0737], ["C", "2i", 0.4783, 0.8233, 0.5851], ["C", "2i", 0.4805, 0.4995, 0.8059], ["C", "2i", 0.4944, 0.6422, 0.2266], ["H", "2i", 0.0069, 0.7908, 0.8702], ["H", "2i", 0.051, 0.071, 0.3568], ["H", "2i", 0.1085, 0.462, 0.3355], ["H", "2i", 0.1137, 0.5186, 0.9502], ["H", "2i", 0.1498, 0.0801, 0.943], ["H", "2i", 0.1654, 0.3736, 0.4469], ["H", "2i", 0.1707, 0.8027, 0.6777], ["H", "2i", 0.1999, 0.7103, 0.7896], ["H", "2i", 0.2495, 0.3889, 0.3361], ["H", "2i", 0.2632, 0.8998, 0.8521], ["H", "2i", 0.3238, 0.746, 0.156], ["H", "2i", 0.3765, 0.5036, 0.7454], ["H", "2i", 0.3971, 0.7857, 0.4809], ["H", "2i", 0.4116, 0.2661, 0.0558], ["H", "2i", 0.4207, 0.267, 0.6903], ["H", "2i", 0.4467, 0.7433, 0.6267], ["H", "2i", 0.476, 0.923, 0.6395], ["O", "2i", 0.2432, 0.042, 0.1514], ["O", "2i", 0.3477, 0.1496, 0.4027], ["N", "2i", 0.0838, 0.0826, 0.8591], ["Se", "2i", 0.018, 0.7548, 0.3292]]}}, "measured": ["Measured at an unlisted temperature: a = 8.872 Å, b = 9.192 Å, c = 10.178 Å, α = 103.81°, β = 110.46° and γ = 105.35° (Journal of Organic Chemistry, 2012; COD 4027065). The relaxed volume is 7.9% smaller. In the measured cell, the relaxed fractional coordinates put the farthest atom 0.64 Å from its measured place."], "notes_on_the_results": {"notes": ["DFT reaches this structure both by itself and after a learned potential has taken the relaxation's first steps. No distortion of lower symmetry was looked for, except any that an order of spins or orbitals brings, so the crystal may be unstable against one.", "The crystal's relaxation moved far from the starting structure.", "Its volume ends 8% smaller than in the measured structure from which it began. The calculation leaves out thermal and zero-point expansion.", "The strongest bonds, judged by their lengths, form separate C₁₃H₁₇O₂NSe groups, and the shortest contact between those is H–O at 1.89 Å. Between atoms other than H it is O–N at 2.90 Å.", "No moments survive from a start with parallel spins.", "The band gap is indirect, from Γ to the zone-boundary point k = (0, 0, 0.5). The least direct gap lies at a point near k = (−0.1, 0.03, 0.32). Here k is in the reciprocal axes of the conventional cell."]}, "run_times": {"relaxation_and_ground_state": ["The learned potential PET-MAD, first guess at the structure, which DFT may not use (68 atoms): 68 s on 4 vCPUs (AMD EPYC).", "r²SCAN+rVV10 single point, 2 runs (68 atoms, 18 k-points, spin-polarised): 22 to 23 s each on 16 vCPUs (Intel Xeon).", "r²SCAN+rVV10 relaxation, 5 runs (68 atoms): from 9 s (18 k-points, 2 steps) to 2.6 min (18 k-points, 17 steps) on 16 vCPUs, summing to 5.4 min.", "r²SCAN+rVV10 single point with band energies, 3 runs (68 atoms, 18 k-points): from 13 s (bands at 46 k-points) to 40 s (bands at 30 k-points) on 16 vCPUs, summing to 86 s.", "Together these used 2.1 vCPU-hours."]}}